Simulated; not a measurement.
{"formula": "TbNiIn", "space_group": "P-62m", "property": "plasma frequency and Fermi velocity", "method": {"name": "r²SCAN", "program": "Our DFT code and BoltzTraP2 26.3.1", "known_error": "In our tests on 28 metals, its plasma frequencies missed the measured ones by 13% in the median and were mostly too high, most of all in the magnets Fe and FeSn, at 1.7 and 2.6 times the measured."}, "notes": ["BoltzTraP2 interpolated the bands from 260 irreducible k-points. The sums over the Fermi surface are at 300 K, without spin–orbit coupling. The plasma frequency is Drude's, unscreened. All electrons are taken to have one mean free path λ, which isn't calculated. Correlations that make electrons heavier are left out.", "The remaining notes are on the crystal's structure and ground state.", "Tb is calculated as trivalent, with its 4f electrons held in the core, so their moment and levels are left out. Its PAW file is pslibrary's, regenerated with an added f projector that was set by agreement with VASP."], "caution": "The crystal's structure or ground state is in some doubt; see the notes after the results.", "structure": {"cell": {"a": 7.425, "c": 3.77}, "sites": [["Tb", "3f", 0.4119, 0, 0], ["Ni", "1a", 0, 0, 0], ["Ni", "2d", "1/3", "2/3", 0.5], ["In", "3g", 0.7472, 0, 0.5]], "relaxed_in": "r²SCAN", "starting_structure": "a calculated one from the Materials Project"}, "values": {"plasma_frequency_eV": 3.61, "rms_fermi_velocity_1e5_m_per_s": 3.12, "resistivity_times_mean_free_path_1e-16_ohm_m2": 14.6, "lowest_plasma_frequency_eV": 3.06, "highest_plasma_frequency_eV": 4.51, "resistivity_times_mean_free_path_along_best_axis_1e-16_ohm_m2": 9.11, "resistivity_times_mean_free_path_along_worst_axis_1e-16_ohm_m2": 20.9}, "ground_state": {"method": "r²SCAN", "program": "our DFT code", "energy_above_hull_meV_per_atom": 5, "magnetic_order_without_4f_moments": "none"}, "notes_on_the_results": {"notes": ["The plasma frequency is 3.06 eV in the ab plane and 4.51 along c, with a root mean square of 3.61. On their own k-mesh, these sums have 1.03 states per eV and atom at the Fermi level.", "The resistivity times λ is 20.9 × 10⁻¹⁶ Ω m² in the ab plane and 9.11 along c, with a harmonic mean of 14.6.", "The remaining notes are on the crystal's structure and ground state.", "Learned potentials relaxed some other structures of this formula and put them higher, and DFT didn't calculate them, so one may still be lower."]}, "run_times": {"this_property": ["Our DFT code, r²SCAN single point with band energies, 2 runs (9 atoms, 297 k-points): 27 s (bands at 56 k-points) and 35 s (bands at 108 k-points) on 4 vCPUs (AMD EPYC).", "Our DFT code, r²SCAN single point with band energies, 3 runs (9 atoms, 297 k-points): from 18 s (bands at 260 k-points) to 22 s (bands at 320 k-points) on 16 vCPUs (AMD EPYC), summing to 62 s.", "BoltzTraP2, band interpolation and Boltzmann transport, 3 runs (9 atoms, 6 bands): from 5 s (56 irreducible k-points) to 7 s (260 irreducible k-points) on 4 vCPUs (AMD EPYC), summing to 18 s.", "Together these used 22 vCPU-minutes."]}}